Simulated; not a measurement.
{"formula": "Ba2MgIn", "space_group": "Fm-3m", "property": "relaxed structure and formation energy", "method": {"name": "r²SCAN", "program": "dft", "known_error": "On alloys and other crystals with few anions or none in our tests, it missed measured formation enthalpies by 0.05 eV per atom and volumes by 1.5% on average. Its competing phases and elements may have used any of our builds. Put on one zero, their energies agreed within 0.13 meV per atom in nine of ten, but about one magnetic run in fifty ended in another state."}, "notes": ["A learned potential took the relaxation's first steps, and DFT finished it. No distortion of lower symmetry was looked for, except any that an order of spins or orbitals brings, so the crystal may be unstable against one.", "The hull is built from a list of measured and predicted phases of these elements, in the same method. Most of those were relaxed by a learned potential and then loosely by DFT, which in a few left the potential's cell as it was.", "The states at the Fermi level are averaged over about 0.1 eV.", "The formation energy is relative to bcc Ba, hcp Mg and tetragonal In.", "The relaxed crystal is itself among the listed phases, one from the Materials Project."], "structure": {"cell": {"a": 8.598}, "sites": [["Ba", "8c", 0.25, 0.25, 0.25], ["Mg", "4a", 0, 0, 0], ["In", "4b", 0.5, 0.5, 0.5]], "relaxed_in": "r²SCAN", "before_relaxation": {"source": "a calculated one from the Materials Project", "space_group": "Fm-3m", "cell": {"a": 8.603}, "sites": [["Ba", "8c", 0.25, 0.25, 0.25], ["Mg", "4a", 0, 0, 0], ["In", "4b", 0.5, 0.5, 0.5]]}}, "values": {"formation_energy_eV_per_atom": -0.305, "energy_above_hull_meV_per_atom": 70, "cohesive_energy_eV_per_atom": 2.35, "band_gap_eV": 0.0, "states_at_fermi_level_per_eV_per_atom": 0.91, "unenhanced_sommerfeld_coefficient_mJ_per_K2_per_mol_of_atoms": 2.15, "density_g_per_cm3": 4.32, "volume_Å3_per_atom": 39.72, "magnetic_order": "none", "dimensions_of_bonding": 3, "is_polar": false, "nearest_neighbours_Å": {"Ba–In": 3.72, "Ba–Mg": 3.72}, "neighbours": {"Ba": "4 In at 3.72 Å, 4 Mg at 3.72 Å and 6 Ba at 4.30 Å", "Mg": "8 Ba at 3.72 Å [cube]", "In": "8 Ba at 3.72 Å [cube]"}, "lowest_mixture_of_other_formulas": [{"formula": "Ba28In11", "space_group": "Imm2", "share_of_atoms": 0.433, "formation_energy_eV_per_atom": -0.395, "structure_is_by_analogy": true}, {"formula": "BaMgIn", "space_group": "P4/nmm", "share_of_atoms": 0.383, "formation_energy_eV_per_atom": -0.439, "structure_is_from": "Alexandria"}, {"formula": "BaMg2", "space_group": "P6_3/mmc", "share_of_atoms": 0.183, "formation_energy_eV_per_atom": -0.097, "structure_is_from": "the Materials Project"}], "energy_above_that_mixture_meV_per_atom": 52}, "notes_on_the_results": {"notes": ["The crystal lies 70 meV per atom above another structure of this formula, one from Alexandria in space group Cmcm. That structure has a formation energy of −0.375 eV per atom and 38.5 Å³ per atom, and is listed with 8 atoms in its primitive cell. On its own mesh of k-points, that structure's gap is zero in r²SCAN.", "No lower state came from starting with parallel or opposed spins. The first, coarse run had moments, which died in the relaxation."]}, "run_times": {"relaxation_and_ground_state": ["The learned potential PET-MAD, first guess at the structure, which DFT may not use (4 atoms): 9 s on 4 vCPUs (Intel Xeon).", "r²SCAN single point, 6 runs: from 5 s (4 atoms, 6×6×6 k-mesh, light settings) to 14 s (8 atoms, 108 k-points, spin-polarised, light settings) on 4 vCPUs (AMD EPYC), summing to 55 s.", "r²SCAN relaxation, 3 runs (4 atoms, 4 steps): from 13 s (6×6×6 k-mesh, spin-polarised) to 18 s (11×11×11 k-mesh) on 4 vCPUs (AMD EPYC), summing to 46 s.", "r²SCAN single point with band energies (4 atoms, 7×7×7 k-mesh, bands at 68 k-points): 12 s on 4 vCPUs (AMD EPYC).", "Together these used 8.1 vCPU-minutes."]}}